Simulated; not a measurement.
{"formula": "GaS2", "space_group": "P-1", "property": "spin–orbit splittings at the band edges", "method": {"name": "r²SCAN with spin–orbit coupling", "program": "dft", "known_error": "In our tests on 11 semiconductors with no atom heavier than tellurium, r²SCAN's split-off energies were typically 5% under the measured ones (in Carrier and Wei, arXiv:cond-mat/0403409), while its gaps are usually too narrow, and its spin splittings have had only one test against measurement (Sakano et al., arXiv:1205.3005)."}, "notes": ["The bands, and so the gap, were made self-consistent with spin–orbit coupling, with no atom moved.", "The crystal has an inversion, which with time reversal keeps every level twofold, so no band's spins are split.", "Coordinates of k are in the reciprocal axes of the conventional cell.", "The remaining notes are on the crystal's structure and ground state.", "The gap in r²SCAN+rVV10 is typically 20 to 30% too narrow, by our tests."], "structure": {"cell": {"a": 3.68, "b": 5.008, "c": 7.489, "alpha": 101.25, "beta": 96.86, "gamma": 96.01}, "sites": [["Ga", "2i", 0.21, 0.4938, 0.3301], ["S", "2i", 0.1502, 0.6793, 0.0863], ["S", "2i", 0.3166, 0.775, 0.6267]], "relaxed_in": "r²SCAN+rVV10", "starting_structure": "a calculated one from the Alexandria database"}, "values": {"r²SCAN_gap_without_the_coupling_eV": 1.42, "r²SCAN_gap_with_the_coupling_eV": 1.42, "valence_top_at": "near k = (0.11, 0.31, 0)", "conduction_bottom_at": "zone-boundary point k = (0, 0.5, 0)", "valence_spin_splitting_meV": 0, "valence_spin_splitting_coefficient_α_eV_Å": 0, "conduction_spin_splitting_meV": 0, "conduction_spin_splitting_coefficient_α_eV_Å": 0}, "ground_state": {"method": "r²SCAN+rVV10", "program": "dft", "energy_above_hull_meV_per_atom": 118, "magnetic_order": "none"}, "notes_on_the_results": {"notes": ["Without the coupling, neither edge is a threefold level that lies clear of the other bands, so no split-off energy is given."]}, "run_times": {"this_property": ["r²SCAN single point, 2 runs (6 atoms): 6 s (72 k-points) and 11 s (280 k-points) on 4 vCPUs (AMD EPYC).", "r²SCAN single point with band energies, 3 runs (6 atoms, 72 k-points): from 6 s (bands at 15 k-points) to 14 s (bands at 236 k-points) on 4 vCPUs (AMD EPYC), summing to 27 s.", "r²SCAN+SOC single point with band energies (6 atoms, 72 k-points, with a search for the band edges over many further k-points): 10 s on 16 vCPUs (AMD EPYC).", "Together these used 5.6 vCPU-minutes."]}}